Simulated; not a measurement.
{"formula": "In(SeO3)(OH)", "space_group": "P-1", "property": "point defect", "of": {"defect": "Mg on In's site", "site": ["In", "2i", 0.308, 0.6853, 0.4862]}, "method": {"name": "DD-RSH-CAM supercell at one k-point, with the atoms held where r²SCAN left them after a search in PBEsol, and corrected for its size", "program": "VASP 6.6.1, with our DFT code for the band gap and the permittivities, and pydefect 0.10.1 for the correction", "known_error": "Four deep acceptors' levels were 0.4 to 1.2 eV deeper than measured."}, "notes": ["This Mg has no valence electron left to give once the defect's charge is −1, so at +1 the further holes are on the host's atoms. Only the nearest neighbours are listed, so longer bonds may be left out.", "The remaining notes are on the crystal's structure and ground state.", "The gap in r²SCAN is typically 20 to 30% too narrow, by our tests."], "caution": "Some of these results are doubtful; see the notes after them.", "values": {"host_band_gap_eV": 6.89, "stable_charges": [2, 1, -1], "transition_levels": [{"charges": "+2/+1", "above_valence_band_eV": 1.25, "below_conduction_band_eV": 5.63}, {"charges": "+1/-1", "above_valence_band_eV": 2.08, "below_conduction_band_eV": 4.81}]}, "structure": {"cell": {"a": 5.686, "b": 8.051, "c": 8.171, "alpha": 87.96, "beta": 79.69, "gamma": 83.1}, "sites": [["In", "2i", 0.1075, 0.0211, 0.1857], ["In", "2i", 0.308, 0.6853, 0.4862], ["H", "2i", 0.1564, 0.2393, 0.3918], ["H", "2i", 0.4873, 0.0792, 0.6972], ["Se", "2i", 0.102, 0.3596, 0.765], ["Se", "2i", 0.4285, 0.7297, 0.8817], ["O", "2i", 0.0082, 0.2146, 0.3598], ["O", "2i", 0.1432, 0.1565, 0.7074], ["O", "2i", 0.151, 0.5647, 0.3056], ["O", "2i", 0.1677, 0.8656, 0.959], ["O", "2i", 0.3269, 0.4367, 0.615], ["O", "2i", 0.3549, 0.8826, 0.3148], ["O", "2i", 0.36, 0.1806, 0.0469], ["O", "2i", 0.4737, 0.7852, 0.678]], "relaxed_in": "r²SCAN", "starting_structure": "a calculated one from the Materials Project"}, "ground_state": {"method": "r²SCAN", "program": "our DFT code", "energy_above_hull_meV_per_atom": 0, "magnetic_order": "none"}, "notes_on_the_results": {"notes": ["Charges from +3 to −1 were calculated, in a supercell of 84 atoms whose images lie 10.4 Å apart. There, at one mean-value k-point, away from Γ, VASP relaxed 21 defect structures with PBEsol, and then, with r²SCAN, the best at each charge that the defect held. A relaxation stops, often at its first step in the second functional, once it is predicted to gain under 4 meV more in the first or 8 meV in the second, and that gain is counted. One that runs out of steps may have up to 50 meV left. The size correction (after Kumagai and Oba) uses a static permittivity of 6.8 to 9.3 by axis. Of two sites it is on the one that is lowest at a charge of −1, by 0.04 eV in PBEsol. Its other charges were started only there, and on another site its levels may differ.", "VASP then ran DD-RSH-CAM on five of the defect's structures and on the perfect cell, with the atoms held. Those are the states that were stable in r²SCAN or might become so, and the hybrid hasn't tested any other charge. The valence-band top is the perfect cell's highest level, moved by r²SCAN's step from its k-point to the true top, and the gap of 6.9 eV is DD-RSH-CAM's by our DFT code. DD-RSH-CAM's share of exact exchange falls from 100% at short range to 31% at long range, which is the inverse of the crystal's electronic permittivity, and is half way between at 0.4 Å.", "As the Fermi level rises through the gap, the defect's charge goes from +2 to +1, then −1. (+2/+1) lies 1.25 eV above the valence-band top and 5.63 eV below the conduction-band bottom. (+1/−1) lies 2.08 eV above the valence-band top and 4.81 eV below the conduction-band bottom. It takes more than one electron at once (negative U), and there the charge 0 lies 0.12 eV higher.", "Counting from the valence-band top, the study from r²SCAN's energies, in HSE06's gap of 5.2 eV, has (+2/0) unsettled at 0.25 eV; (0/−1) at 1.70 eV. That puts (0/−1) 3.47 eV below HSE06's conduction-band bottom. That study's energy at a charge of 0 isn't plain r²SCAN's, whose self-interaction tends to spread a carrier. The trapped hole's energy is taken from its orbital, as calculated in the same structure without that carrier.", "At a charge of −1, it has 6 O at 2.00 to 2.20 Å, where In had 6 O at 2.09 to 2.23 Å. At a charge of +1, it has 6 O at 1.97 to 2.30 Å, where In had 6 O at 2.09 to 2.23 Å, and lies 0.3 Å off the site, and one H atom has moved 1.4 Å away from the defect's site, and two O have formed a bond of 1.47 Å. At a charge of +2, with one unpaired electron and 95% of the atoms' spin on two O, it has 6 O at 1.94 to 2.36 Å, where In had 6 O at 2.09 to 2.23 Å, and lies 0.6 Å off the site, and one H atom has moved 1.4 Å away from the defect's site, and two O have formed a bond of 1.31 Å.", "At a charge of +2, DD-RSH-CAM leaves a force of 2.4 eV/Å, net of any in the perfect cell, on an atom, so that state might gain up to some tenths of an eV by relaxing. With self-interaction taken out, the study in r²SCAN traps a hole 1.70 eV from the valence-band top, at a charge of 0. Methods can differ by half an eV or more on such a carrier, even on one structure.", "In the study in r²SCAN, the last hole at a charge of +2 is bound hardly more deeply, if at all, than one that traps itself in the perfect crystal, which gains 0.75 eV with its self-interaction avoided. So it may belong or pass to the host, and that charge may not be stable. In our tests on nine oxides of Zn, Cd or main-group metals, DD-RSH-CAM's gap was always wider than the measured one, by 0.7 eV on average. So this gap may be too wide, and levels may lie nearer one edge or both than is given.", "The remaining notes are on the crystal's structure and ground state.", "Learned potentials relaxed some other structures of this formula and put them higher, and DFT didn't calculate them, so one may still be lower."]}, "run_times": {"this_property": ["Our DFT code, r²SCAN DFPT permittivity and Born charges with their ground state (28 atoms, 32 k-points, further k-points of its own for the field's response): 17 s on 16 vCPUs (AMD EPYC).", "Our DFT code, RPA@r²SCAN dielectric matrix at one q-point with its ground state (28 atoms, 2 k-points, 1,524 empty bands, 150 eV screening cutoff): 74 s on 16 vCPUs (Intel Xeon).", "Our DFT code, DD-RSH-CAM single point (28 atoms, 18 k-points): 95 s on 16 vCPUs (AMD EPYC).", "Our DFT code, r²SCAN single point (28 atoms, 32 k-points): 9 s on 16 vCPUs (AMD EPYC).", "Our DFT code, HSE06 single point (28 atoms, 18 k-points): 1.7 min on 16 vCPUs (AMD EPYC).", "Our DFT code, r²SCAN single point with band energies (28 atoms, 60 k-points, bands at 4 k-points): 10 s on 16 vCPUs (AMD EPYC).", "Our DFT code, r²SCAN DFPT Γ-point phonons, permittivity and Born charges with their ground state (28 atoms, 32 k-points, further k-points of its own for the field's response): 90 s on 16 vCPUs (AMD EPYC).", "pydefect, finite-size charge corrections, 34 runs: 1 to 4 s each on 4 vCPUs, summing to 86 s.", "Its runs, timed or not, include those on the perfect crystal, and the semilocal search for the defect's structures."]}}